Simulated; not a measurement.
{"formula": "Fe2TiSn", "space_group": "Fm-3m", "property": "shifts of the vibrations at Γ with pressure", "method": {"name": "harmonic modes at Γ, from force constants by displacements in r²SCAN, in cells with 2% less and more volume, with the shape and atoms relaxed, in the same magnetic order", "program": "The DFT code, with our own scripts for the modes and their slopes", "known_error": "In our only test on a metal, Sb, the slope was nearly twice the measured one, while in 14 insulators without moments, half of 62 measured slopes, all under 10 cm⁻¹ per GPa, were met within 0.4."}, "notes": ["A Grüneisen parameter is −d ln ν/d ln V, and a slope is that times the frequency over the bulk modulus, both at zero pressure and 0 K.", "In our tests on 20 non-magnetic metals in r²SCAN, 1.5 times the k-points along each axis changed the highest line's Grüneisen parameter by 3% or less in 18, and by 10 and 14% in the other two.", "The magnetic order lowers the symmetry, and so splits some lines. Their means are given.", "In our tests, two codes' Grüneisen parameters differed by up to 0.15 for lines above 170 cm⁻¹, and mostly by up to 0.4 for those from 90 to 150, and none under 90 was compared.", "The k-points can move a metal's low modes far: in our tests a denser mesh raised one by half in one metal, and made a large imaginary one real in another.", "The values leave out spin–orbit coupling.", "The remaining notes are on the crystal's structure and ground state.", "r²SCAN puts the magnetic metals Cr, Fe and Co too low in energy beside many of their compounds, so one that has been made can seem unstable, most of all where that element is among its competing phases.", "r²SCAN can give a metal moments that are too large, or that the real one lacks, and can choose the wrong order."], "caution": "Some of these results are doubtful; see the notes after them.", "structure": {"cell": {"a": 6.133}, "sites": [["Fe", "8c", 0.25, 0.25, 0.25], ["Ti", "4a", 0, 0, 0], ["Sn", "4b", 0.5, 0.5, 0.5]], "relaxed_in": "r²SCAN", "starting_structure": "a measured one from the Crystallography Open Database"}, "values": {"highest_mode_slope_cm-1_per_GPa": 3.5, "highest_mode_gruneisen_parameter": 1.84, "least_gruneisen_parameter_of_modes_from_50_cm-1": 1.84, "modes": [{"frequency_cm-1": 212, "symmetry": "T1u", "allowed_in": "infrared", "gruneisen_parameter": 1.88, "slope_cm-1_per_GPa": 3.0, "kinetic_energy_and_motion": "Sn 54%, Ti 30%, Fe 16%"}, {"frequency_cm-1": 215, "symmetry": "T2g", "allowed_in": "Raman", "gruneisen_parameter": 1.96, "slope_cm-1_per_GPa": 3.2, "kinetic_energy_and_motion": "Fe 100%"}, {"frequency_cm-1": 245, "symmetry": "T1u", "allowed_in": "infrared", "gruneisen_parameter": 1.84, "slope_cm-1_per_GPa": 3.5, "kinetic_energy_and_motion": "Ti 53%, Fe 44%"}], "bulk_modulus_GPa": 131}, "ground_state": {"method": "r²SCAN", "program": "dft", "energy_above_hull_meV_per_atom": 69, "magnetic_order": "antiferromagnetic"}, "notes_on_the_results": {"notes": ["In frozen waves, with the same functional and other k-points, the mode nearest to the one at 245 cm⁻¹ lies at 259, so that frequency is doubtful.", "If it's really a metal, free electrons largely hide the infrared lines.", "A separate calculation of its harmonic spectrum, by frozen waves, found no imaginary mode at its own wavevectors.", "The remaining notes are on the crystal's structure and ground state.", "In its magnetic order, a distortion strains the crystal by up to 1.1%, which is averaged out in the structure that is given."]}, "run_times": {"this_property": ["r²SCAN relaxation in a fixed cell, 7 runs (8 atoms, 768 k-points, spin-polarised, 1 step): 11 to 17 s each on 16 vCPUs, summing to 86 s.", "r²SCAN finite-difference Γ-point phonons with their ground state, 3 runs (8 atoms, 768 k-points, spin-polarised): 3.3 to 8.5 min each on 16 vCPUs, summing to 18 min.", "Together these used 5.1 vCPU-hours."]}}